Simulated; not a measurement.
{"formula": "Zr10Ga3Sb3", "space_group": "P-62m", "property": "orbital make-up of the electronic states", "method": {"name": "r²SCAN, with Löwdin's projections of the states", "program": "our DFT code", "known_error": "In our tests on 61 crystals, our DFT code and VASP agreed within 0.05 eV on a centre and 1 point on a share nine times in ten, but another choice of orbitals often changes a share by 10 to 60% of itself, and typically moves a centre by 0.1 eV, or by 0.3 for an early metal's d and 0.7 for a metal's p."}, "notes": ["Our DFT code projects the states on free atoms' orbitals, made orthogonal by Löwdin's method, and our own script averages over energy, so counts and shares are approximate.", "A shell's centre is the mean energy of the middle 80% of its filled states, over all its element's atoms, and its marks are the means around their 10% and 90% points. Its count includes its share of the bonds, so a formally empty shell has one too.", "Energies are from the Fermi level, and states are counted down to −17 eV. A shell may have gaps between its marks, so its centre is a mean and needn't be a level. Weight in a distant band can pull a mark far out, and the centre too.", "Densities of states are of both spins, and are converged to about 5%, except beside narrow peaks and in dips. Those at the Fermi level are averaged over about 0.1 eV, so beside a steep edge they take in its tail.", "The rest of the states lies in shells that aren't named, such as most elements' outer s, or in no orbital, as between the atoms. Most metals' empty p shells aren't projected on, so their neighbours' counts and shares take in part of that weight.", "These states are calculated without spin–orbit coupling, which would split Sb 5p."], "structure": {"cell": {"a": 8.319, "c": 5.71}, "sites": [["Zr", "3f", 0.2524, 0, 0], ["Zr", "3g", 0.7531, 0, 0.5], ["Zr", "4h", "1/3", "2/3", 0.2426], ["Ga", "3f", 0.6134, 0, 0], ["Sb", "3g", 0.3944, 0, 0.5]], "relaxed_in": "r²SCAN", "starting_structure": "a calculated one from the Materials Project"}, "values": {"filled_shells": {"Zr 4d": {"electrons_per_atom": 3.1, "centre_eV": -1.77, "lower_mark_eV": -5.1, "upper_mark_eV": -0.4}, "Ga 4s": {"electrons_per_atom": 1.2, "centre_eV": -6.5, "lower_mark_eV": -7.2, "upper_mark_eV": -3.7}, "Ga 4p": {"electrons_per_atom": 2.5, "centre_eV": -2.03, "lower_mark_eV": -4.8, "upper_mark_eV": -0.9}, "Sb 5s": {"electrons_per_atom": 1.4, "centre_eV": -10.49, "lower_mark_eV": -10.9, "upper_mark_eV": -8.1}, "Sb 5p": {"electrons_per_atom": 3.5, "centre_eV": -3.78, "lower_mark_eV": -5.3, "upper_mark_eV": -1.8}}, "states_at_the_fermi_level_per_eV_per_atom": 0.47, "mean_states_per_eV_per_atom_in_ranges_from_the_fermi_level": {"−1.5 to 0 eV": 0.87, "−0.3 to 0 eV": 0.48, "0 to 0.3 eV": 0.52, "0 to 1.5 eV": 0.67}, "shares_at_the_fermi_level_percent": {"Zr 4d": 88, "Ga 4p": 4, "Sb 5p": 3, "the rest": 5}, "states_at_the_fermi_level_per_eV_per_atom_of_its_element": {"Zr 4d": 0.66, "Ga 4s": 0.006, "Ga 4p": 0.098, "Sb 5s": 0.005, "Sb 5p": 0.064}}, "ground_state": {"method": "r²SCAN", "program": "our DFT code", "energy_above_hull_meV_per_atom": 23, "magnetic_order": "none"}, "notes_on_the_results": {"notes": ["Within 1.5 eV of the Fermi level the density of states, per eV and atom and averaged over about 0.1 eV, is highest (1.33) at +0.65 eV. It stays above half of that from +0.38 to +0.83 eV. Within 1.5 eV of the Fermi level it is lowest (0.42) at +1.05 eV."]}, "run_times": {"this_property": ["Our DFT code, r²SCAN single point with density of states (16 atoms, 150 k-points, 972-point k-mesh for the density of states): 53 s on 16 vCPUs (AMD EPYC)."]}}